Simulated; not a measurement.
{"formula": "Y7Au2Se2", "space_group": "Imm2", "property": "magnetic ground state among collinear orders", "method": {"name": "r²SCAN", "program": "dft", "known_error": "On metals with no moment on V to Ni or in an f shell in our tests, it told rightly whether a magnet has a net moment or is an antiferromagnet in 4 of 7, gave moments to 7 of 18 that have no magnetic order, and made weak magnets' moments several times too large. Its competing phases and elements may have used any of our builds. Put on one zero, their energies agreed within 0.13 meV per atom in nine of ten, but about one magnetic run in fifty ended in another state."}, "notes": ["The moments are spins alone, and a site's is that within a sphere whose radius is about 0.4 of its atom's shortest bond.", "A label such as Y1 counts that element's sites, in the structure's order.", "The values with spin–orbit coupling rest on a further run, with no atom moved and the spins started along c. All the others leave it out.", "The polarisation is averaged over about 0.1 eV."], "caution": "Some of these results are doubtful; see the notes after them.", "structure": {"cell": {"a": 3.969, "b": 15.224, "c": 9.593}, "sites": [["Y", "2a", 0, 0, 0], ["Y", "4d", 0, 0.1172, 0.4054], ["Y", "4d", 0, 0.3165, 0.6122], ["Y", "4d", 0, 0.367, 0.2481], ["Au", "4d", 0, 0.2393, 0.9092], ["Se", "2a", 0, 0, 0.6563], ["Se", "2b", 0, 0.5, 0.7522]], "relaxed_in": "r²SCAN", "starting_structure": "a calculated one, made by putting other elements into a structure from the Materials Project or the Crystallography Open Database and relaxing it with the learned potential PET-OMat"}, "values": {"magnetic_order": "ferromagnetic", "kind_of_order_is_decided_in_this_method": false, "net_moment_μB_per_formula_unit": 2.7, "magnetisation_T": 0.11, "site_moments_μB": {"Y1": 0.21, "Y2": 0.2, "Y3": 0.13, "Y4": 0.08}, "spin_polarisation_at_fermi_level_percent": 33, "with_spin_orbit": {"sizes_of_spin_moments_μB": {"Y": {"from": 0.08, "to": 0.23}}, "net_spin_moment_μB_per_formula_unit": 2.88}, "without_it_on_the_same_k_points": {"sizes_of_spin_moments_μB": {"Y": {"from": 0.09, "to": 0.22}}, "net_spin_moment_μB_per_formula_unit": 2.91}, "list_of_orders": [{"order": "parallel spins", "energy_meV_per_magnetic_atom": 0}, {"order": "spins opposed in all of the Y2–Y3 pairs at 3.62 Å, none of the Y1–Y1 pairs at 3.97 Å, all of the other Y3–Y3 pairs at 5.57 Å and none of the Y1–Y2 pairs at 5.98 Å", "energy_meV_per_magnetic_atom": 0.8}, {"order": "spins opposed in none of the Y2–Y3 pairs at 3.62 Å, none of the Y1–Y1 pairs at 3.97 Å, half of the other Y3–Y3 pairs at 5.57 Å and all of the Y1–Y2 pairs at 5.98 Å", "energy_meV_per_magnetic_atom": 2.1}]}, "ground_state": {"method": "r²SCAN", "program": "dft", "energy_above_hull_meV_per_atom": 37}, "notes_on_the_results": {"notes": ["By their coarse meshes of k-points, the list's energies can be several meV off.", "The magnetic order is undecided, since the lowest states are too close to rank with confidence. One of them has opposed spins and no net moment, and the values are for another. The pairs that Se bridges at over 140° are Y–Se–Y at 5.84 Å (142°) and 5.98 Å (143°). DFT often gives a metal weak moments that the real one lacks, so this one's may not be real.", "This is the lowest state found from 11 collinear starts. The list's distances and energies, per magnetic atom, are from rougher runs with fewer k-points, on the structure relaxed from parallel spins. With the two compared states relaxed and with the full k-points, the best other state lies 0.5 meV per magnetic atom higher. The list leaves out further states, from +12.6 up. The atoms that count as magnetic here are 5/7 of the Y."]}}